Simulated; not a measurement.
{"formula": "SiAs2", "space_group": "Pbam", "property": "point defect", "of": {"defect": "Si vacancy", "site": ["Si", "4h", 0.1897, 0.7641, 0.5]}, "method": {"name": "HSE06 supercell at one k-point, with the atoms held where r²SCAN+rVV10 left them after a search in PBEsol, and corrected for its size", "program": "VASP 6.6.1, with our DFT code for the band gap and the permittivities, and pydefect 0.10.1 for the correction", "known_error": "This sort of defect wasn't checked systematically, but donors' levels deeper than 0.1 eV were 0.3 eV from measured ones on average, and anion vacancies' 0.5 eV."}, "notes": ["Charges from +2 to −2 were calculated, in a supercell of 72 atoms whose images lie 10.2 Å apart. There, at one mean-value k-point, away from Γ, VASP relaxed 18 defect structures with PBEsol, and then, with r²SCAN+rVV10, the best at each charge that the defect held. A relaxation stops, often at its first step in the second functional, once it is predicted to gain under 4 meV more in the first or 8 meV in the second, and that gain is counted. One that runs out of steps may have up to 50 meV left. The size correction (after Kumagai and Oba) uses a static permittivity of 9.1 to 12.5 by axis. Of two sites it is on the one that is lowest at a charge of 0, by 0.28 eV in PBEsol. Its other charges were started only there, and on another site its levels may differ.", "Only the nearest neighbours are listed, so longer bonds may be left out.", "The remaining notes are on the crystal's structure and ground state.", "The gap in r²SCAN+rVV10 is typically 20 to 30% too narrow, by our tests."], "caution": "Some of these results are doubtful; see the notes after them.", "structure": {"cell": {"a": 10.171, "b": 15.047, "c": 3.65}, "sites": [["Si", "4g", 0.0918, 0.1462, 0], ["Si", "4h", 0.1897, 0.7641, 0.5], ["As", "4g", 0.1671, 0.2942, 0], ["As", "4g", 0.2277, 0.5449, 0], ["As", "4h", 0.0472, 0.8896, 0.5], ["As", "4h", 0.0983, 0.6141, 0.5]], "relaxed_in": "r²SCAN+rVV10", "starting_structure": "a calculated one from the Materials Project"}, "values": {"host_band_gap_eV": 1.5, "stable_charges": null, "transition_levels": [{"charges": "+1/0", "above_valence_band_eV": null, "below_conduction_band_eV": null}, {"charges": "0/-1", "above_valence_band_eV": 0.46, "below_conduction_band_eV": 1.04}, {"charges": "-1/-2", "above_valence_band_eV": 1.02, "below_conduction_band_eV": 0.48}]}, "ground_state": {"method": "r²SCAN+rVV10", "program": "our DFT code", "energy_above_hull_meV_per_atom": 0, "magnetic_order": "none"}, "notes_on_the_results": {"notes": ["VASP then ran HSE06 on five of the defect's structures and on the perfect cell, with the atoms held. Those are the states that were stable in r²SCAN or might become so, and the hybrid hasn't tested any other charge. The valence-band top is the perfect cell's highest level, moved by r²SCAN's step from its k-point to the true top, and the gap of 1.5 eV is HSE06's by our DFT code.", "A carrier is widely spread in the hybrid. In so small a cell its exchange with itself and the size correction then make its level too deep, so that isn't settled.", "As the Fermi level rises through the gap, the defect's charge seems to go from +1 to 0, then −1, then −2. (+1/0) isn't settled, and came out 0.36 eV above the valence-band top and 1.14 eV below the conduction-band bottom. (0/−1) lies 0.46 eV above the valence-band top and 1.04 eV below the conduction-band bottom. (−1/−2) lies 1.02 eV above the valence-band top and 0.48 eV below the conduction-band bottom.", "Counting from the valence-band top, the study from r²SCAN+rVV10's energies, in the same gap, has (0/−1) at 0.30 eV; (−1/−2) at 0.96 eV.", "At a charge of 0, one As atom nearby moves 1.7 Å towards the site, and then has 2 Si at 2.53 to 2.74 Å and 3 As at 2.58 to 3.05 Å. At a charge of −1, with one unpaired electron and 46% of the atoms' spin on one As, its 4 nearest As (at first 2.38 to 2.44 Å away) move by up to 0.3 Å outwards and 0.8 Å inwards. At a charge of +1, with one unpaired electron and 54% of the atoms' spin on one As, one As atom nearby moves 1.0 Å towards the site, and then has 3 As at 2.51 to 2.56 Å, while 3 other As atoms move 0.6 to 0.8 Å. At a charge of −2, its 4 nearest As (at first 2.38 to 2.44 Å away) move by up to 0.3 Å outwards and 0.8 Å inwards.", "At a charge of +1 a carrier has a wide orbital, which in so small a cell gains up to 0.08 eV too much by exchange with itself, so it may be bound that much less.", "The study in r²SCAN has these doubts, which the hybrid hasn't tested. A separate search, for the crystal's doping limits or its neutral vacancies, which our DFT code relaxed from a learned potential's guesses, found this defect lower, with a formation energy at the valence-band top of 2.11 eV at a charge of +1 and 1.72 eV at 0, though perhaps on another site. So a stable charge or a level may be missing or wrong here."]}, "run_times": {"this_property": ["Our DFT code, r²SCAN single point (24 atoms, 20 k-points): 8 s on 16 vCPUs (AMD EPYC).", "Our DFT code, r²SCAN single point (24 atoms, 72 k-points): 31 s on 4 vCPUs (Intel Xeon 6975P-C).", "Our DFT code, r²SCAN single point with band energies, 4 runs (24 atoms): from 23 s (20 k-points, bands at 15 k-points) to 31 s (20 k-points, bands at 7 k-points) on 4 vCPUs, summing to 1.9 min.", "Our DFT code, HSE06 single point with band energies (24 atoms, 32 k-points, bands at 2 k-points): 4.0 min on 32 vCPUs (AMD EPYC).", "Our DFT code, r²SCAN DFPT Γ-point phonons, permittivity and Born charges with their ground state (24 atoms, 40 k-points, further k-points of its own for the field's response): 4.3 min on 16 vCPUs (AMD EPYC).", "pydefect, finite-size charge corrections, 21 runs: 2 to 3 s each on 4 vCPUs (AMD EPYC), summing to 55 s.", "Its runs, timed or not, include those on the perfect crystal, and the semilocal search for the defect's structures."]}}